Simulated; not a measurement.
{"formula": "LaTi2Pt2", "space_group": "I4/mmm", "property": "Bader charges", "method": {"name": "r²SCAN, with Bader's analysis of the density", "program": "our DFT code", "known_error": "In our tests on over 100 crystals, our DFT code's and VASP's mean charges of an element differed by 0.01 e in the median, and by about 0.3 e at most, in perchlorates, where our DFT code's match a calculation with all the electrons."}, "notes": ["A Bader charge is not an oxidation state: in a salt it's usually smaller, and in an alloy it also counts how the atoms share the space.", "Our own script averages the atoms' charges, and gives any maximum of the density on a bond between two like atoms of a non-metal or metalloid to those atoms.", "Electrons between the atoms, as in an electride, count as an atom's unless the density has a maximum there.", "The values leave out spin–orbit coupling."], "structure": {"cell": {"a": 4.411, "c": 10.653}, "sites": [["La", "2a", 0, 0, 0], ["Ti", "4d", 0, 0.5, 0.25], ["Pt", "4e", 0, 0, 0.3723]], "relaxed_in": "r²SCAN", "starting_structure": "a calculated one from the Alexandria database"}, "values": {"mean_charges_e": {"La": 1.47, "Ti": 1.37, "Pt": -2.11}, "mean_basin_volumes_Å3": {"La": 22.6, "Ti": 11.1, "Pt": 29.4}}, "ground_state": {"method": "r²SCAN", "program": "our DFT code", "energy_above_hull_meV_per_atom": 36, "magnetic_order": "none"}, "run_times": {"this_property": ["Our DFT code, r²SCAN single point with Bader charges (5 atoms, 864 k-points): 15 s on 4 vCPUs (AMD EPYC)."]}}